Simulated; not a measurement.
{"fragment": "Al(CH3)2ClI", "formula": "AlC2H6ClI", "face": "Al₃Sc(111)", "about": "Part of a network of reactions for the thermal atomic layer deposition of Al3Sc on itself. The slab was cut from the crystal at rev-vdW-DF2's lattice (a = 4.094 Å), and is 7.3 Å thick, with its lowest 50% of atoms held and Al and Sc outermost. In rev-vdW-DF2 it had the lowest surface energy of 9 endings of 5 low-index faces that aren't polar, each in its smallest cell, at chemical potentials midway between those of the film's equilibria with its two neighbouring solids. In rev-vdW-DF2's tests of this slab with Cl, CO and an adatom, a finer k-mesh than the energies' moved an energy of adsorption by up to 0.03 eV (2.3%), a wider cell (where the site was the same) by 0.04 eV (2.8%), and more held layers by 0.11 eV (7.6%), where the percentages are of those energies' mean size.", "method": "Plane-wave PAW DFT. rev-vdW-DF2 made the structures and vibrations, from starts that learned potentials proposed, and r²SCAN+rVV10, optB88-vdW and RPBE are single points on those structures. optB88-vdW is close kin to rev-vdW-DF2, so their agreement shows little, and RPBE has no dispersion, so it binds large fragments too weakly. A star marks what is adsorbed. Each fragment is alone in its cell on a clean face, where a film that grows is crowded and rough. Energies are electronic, with no zero-point energy unless they say so. The slab is Al48Sc16, with its lowest 32 atoms held, in a cell of 1.16 nm² by 27.5 Å, with a dipole correction. Its k-mesh is 2×2 shifted for structures and 3×3 shifted for energies, which are extrapolated from a Gaussian smearing of 0.2 eV. Each energy had a search for lower electronic states. rev-vdW-DF2's also tested for a magnet, and the other methods have spin only where it found one. Free molecules and solids were relaxed in rev-vdW-DF2 too, in cells and meshes of their own, and each method has one cutoff for them and the slab. Atoms count as bonded within 1.22 times the sum of their covalent radii plus 0.1 Å, and hollows of different stacking aren't told apart. Wavenumbers are with the slab held still, so by the reduced mass the stretch of a bond to one of its atoms is too low, by up to about half where that atom is much the lighter.", "search": "The learned potential PET-MAD relaxed 112 starts, which were made by docking it at random sites. It then tried 96 changes to the lowest. Another learned potential relaxed 144 more starts. DFT relaxed 5 of the proposed structures.", "known_errors": ["Against 9 binding energies of H, O and small molecules on Ru, Rh and Ir, derived from measurements, the mean absolute error was 0.33 eV (29% of the mean size) in rev-vdW-DF2, 0.49 (43%) in r²SCAN+rVV10, 0.33 (29%) in optB88-vdW and 0.29 (25%) in RPBE. In rev-vdW-DF2, all of them were too strong. RPBE's error is mostly that of NH₃ and two alkanes, which it binds too weakly or not at all. In rev-vdW-DF2, 7 differences between them of over 0.2 eV (0.61 on average) were 25% off, and 100% had the right sign. So rev-vdW-DF2 missed our pass mark (0.2 eV and 25%, with differences under 50% off and 85% right in sign). Trends between faces are barely tested. No measured case had a halogen, a precursor or a large ligand, or was on Mo or a compound.", "In all 26 whole reactions that were checked against tabulated enthalpies (of metal halides, carbonyls and RuO₄), all four methods put the way from the gaseous precursor to the film too far uphill, by a mean 1.6 to 1.9 eV a molecule (47% to 57% of the mean size). Their spread doesn't show this error, and how it's shared among the steps is unknown.", "A random 75 early fragments were searched again, about three times as hard and from another seed. In rev-vdW-DF2 that found a state over 0.1 eV lower (3% of a mean formation energy) in 6 of them, by at most 0.8 eV. The larger ones among them had had about 50 to 65 starts on PET-MAD, where later ones have 112."], "first_starts_that_became_something_else_on_PET-MAD": {"Al(CH3)2Cl* + I*": 45, "Al(CH3)2I* + Cl*": 25, "Al(CH3)2* + Cl* + I*": 4, "Al(CH3)ClI* + CH3*": 1}, "formation_energy_eV": {"reaction": "Al(solid) + 2 CH4(g) + HCl(g) + HI(g) → Al(CH3)2ClI* + 2 H2(g)", "rev-vdW-DF2": -2.81, "r²SCAN+rVV10": -2.84, "optB88-vdW": -3.18, "RPBE": -1.51, "range": "1.67 eV, 65% of their mean size (0.37 eV without RPBE)", "signs": "agree"}, "in_rev-vdW-DF2": {"bonded": "Cl to 1 Sc; I to 1 Sc", "bonds_to_the_slab_Å": {"Cl10–Sc(s)": [2.61], "I11–Sc(s)": [3.05]}, "own_bonds_Å": {"Al1–C2": 1.95, "Al1–C6": 1.96, "Al1–Cl10": 2.28, "Al1–I11": 2.83}, "bader_charge_e": -0.75, "bader_charges_e": {"Al1": 2.23, "C2": -0.72, "C6": -0.73, "Cl10": -0.83, "I11": -0.69}, "work_function_eV": {"clean": 4.43, "with_it": 4.46}, "d_band_centre_of_the_bonded_atoms_when_clean_eV": 1.95, "largest_move_of_a_slab_atom_Å": 0.21, "wavenumbers_cm-1": "28 32 40 50 66 67 84 102 113 125 132 154 176 203 315 559 594 622 676 698 709 1177 1186 1391 1393 1401 1406 2916 2933 2989 2996 3003 3017", "poses_and_their_eV_above_it_on_the_structures_mesh": [["Cl to 1 Sc; I to 1 Sc", 0.0], ["Cl to 1 Sc; I to 1 Al and 1 Sc", 0.01], ["Cl to 1 Sc; I to 1 Al and 1 Sc", 0.02]], "structure_Å": "Al1 0.00 0.00 3.79; C2 -0.07 1.07 5.42; H3 -0.93 0.78 6.04; H4 -0.16 2.15 5.21; H5 0.84 0.93 6.03; C6 0.30 -1.93 3.67; H7 1.02 -2.25 4.44; H8 0.70 -2.25 2.69; H9 -0.64 -2.48 3.84; Cl10 -1.83 0.63 2.58; I11 2.25 1.20 2.56; Sc(s) -2.17 0.45 0.00; Sc(s) 3.57 0.46 -0.08"}, "doubts": ["Some of these results are doubtful; see the notes after them."], "notes_on_the_results": {"doubts": ["In DFT 2 of its 5 starts didn't stay whole, and the lowest of those became Al(CH3)2Cl* + I*, so this minimum may be a high and short-lived one, whose energy is no guide to how strongly the face binds it."]}, "run_times": ["a search for a fragment's poses with the learned potential PET-MAD (75 atoms): 730 s on 16 vCPUs (AMD EPYC).", "relaxations with a learned potential, and not DFT (75 atoms): 29 s on one shared H100.", "rev-vdW-DF2 relaxation of a slab, 6 runs (64 to 75 atoms): 17 to 339 s each on 16 vCPUs (AMD EPYC).", "rev-vdW-DF2 single point on a slab, with a search for lower electronic states, 3 runs (64 to 75 atoms): 16 to 217 s each on 16 vCPUs (AMD EPYC).", "r²SCAN+rVV10 single point on a slab, with a search for lower electronic states, 2 runs (64 to 75 atoms): 87 to 172 s each on 16 vCPUs (AMD EPYC).", "optB88-vdW single point on a slab, with a search for lower electronic states, 2 runs (64 to 75 atoms): 23 to 55 s each on 16 vCPUs (AMD EPYC, Intel Xeon).", "RPBE single point on a slab, with a search for lower electronic states, 2 runs (64 to 75 atoms): 19 to 38 s each on 16 vCPUs (AMD EPYC).", "rev-vdW-DF2 force constants of an adsorbate by finite differences in the DFT code, 2 runs (75 atoms): 430 to 506 s each on 16 vCPUs (AMD EPYC)."]}